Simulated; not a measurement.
{"formula": "BaAl2Te4", "space_group": "P4/nbm", "property": "point defect", "of": {"defect": "Te vacancy"}, "method": {"name": "DD-RSH-CAM supercell at one k-point, with the atoms held where r²SCAN+rVV10 left them after a search in PBEsol, and corrected for its size", "program": "VASP 6.6.1, with our DFT code for the band gap and the permittivities, and pydefect 0.10.1 for the correction", "known_error": "Seven anion vacancies' levels were 0.2 eV from measured ones on average."}, "notes": ["Charges from +2 to 0 were calculated, in a supercell of 56 atoms whose images lie 13.4 Å apart. There, at one mean-value k-point, away from Γ, VASP relaxed eight defect structures with PBEsol, and then, with r²SCAN+rVV10, the best at each charge that the defect held. A relaxation stops, often at its first step in the second functional, once it is predicted to gain under 4 meV more in the first or 8 meV in the second, and that gain is counted. One that runs out of steps may have up to 50 meV left. The size correction (after Kumagai and Oba) uses a static permittivity of 8.7 to 10.6 by axis.", "Only the nearest neighbours are listed, so longer bonds may be left out.", "The remaining notes are on the crystal's structure and ground state.", "The gap in r²SCAN+rVV10 is typically 20 to 30% too narrow, by our tests.", "With spin–orbit coupling a gap in r²SCAN+rVV10 is usually too narrow, so it needn't be nearer the real one than the gap without."], "caution": "Some of these results are doubtful; see the notes after them.", "structure": {"origin_choice": 2, "cell": {"a": 8.551, "c": 6.709}, "sites": [["Ba", "2a", 0.25, 0.25, 0], ["Al", "2c", 0.75, 0.25, 0], ["Al", "2d", 0.75, 0.25, 0.5], ["Te", "8m", 0.0821, 0.9179, 0.2513]], "relaxed_in": "r²SCAN+rVV10", "starting_structure": "a measured one from the Crystallography Open Database"}, "values": {"host_band_gap_eV": 2.6, "stable_charges": [2, 0], "further_charges_may_be_stable": true, "transition_levels": [{"charges": "+2/0", "above_valence_band_eV": 1.11, "below_conduction_band_eV": 1.49}]}, "ground_state": {"method": "r²SCAN+rVV10", "program": "our DFT code", "energy_above_hull_meV_per_atom": 0, "magnetic_order": "none"}, "notes_on_the_results": {"notes": ["VASP then ran DD-RSH-CAM on three of the defect's structures and on the perfect cell, with the atoms held. Those are the states that were stable in r²SCAN or might become so, and the hybrid hasn't tested any other charge. The valence-band top is the perfect cell's highest level, moved by r²SCAN's step from its k-point to the true top, and the gap of 2.6 eV is DD-RSH-CAM's by our DFT code. These values leave out spin–orbit coupling, which narrows the ground state's gap by 0.24 eV. DD-RSH-CAM's share of exact exchange falls from 100% at short range to 16% at long range, which is the inverse of the crystal's electronic permittivity, and is half way between at 0.4 Å.", "As the Fermi level rises through the gap, the defect's charge goes from +2 to 0. (+2/0) lies 1.11 eV above the valence-band top and 1.49 eV below the conduction-band bottom. It takes more than one electron at once (negative U), and there the charge +1 lies 0.18 eV higher. No negative state was found to be stable in the gap.", "Counting from the valence-band top, the study from r²SCAN+rVV10's energies, in HSE06's gap of 2.3 eV, has (+2/0) at 0.81 eV. That puts (+2/0) 1.44 eV below HSE06's conduction-band bottom.", "At a charge of +2, one Al atom nearby moves 1.4 Å away from the site, and then has 4 Te at 2.56 to 2.91 Å and 1 Al at 3.04 Å, while one other Al atom moves 1.2 Å away from the site. At a charge of 0, its 2 nearest Al (at first 2.63 Å away) move about 0.25 Å inwards.", "No run was made at a negative charge, since the search stops where PBEsol shows no level of the defect's own for more electrons, so such a state isn't ruled out."]}, "run_times": {"this_property": ["Our DFT code, r²SCAN DFPT permittivity and Born charges with their ground state (14 atoms, 36 k-points, further k-points of its own for the field's response): 49 s on 16 vCPUs (AMD EPYC).", "Our DFT code, RPA@r²SCAN dielectric matrix at one q-point with its ground state (14 atoms, 2 k-points, 2,046 empty bands, 150 eV screening cutoff): 68 s on 16 vCPUs (AMD EPYC).", "Our DFT code, DD-RSH-CAM single point (14 atoms, 36 k-points): 2.6 min on 16 vCPUs (AMD EPYC).", "Our DFT code, DD-RSH-CAM's screened stand-in single point with band energies (14 atoms, 36 k-points, bands at 1 k-point): 2.7 min on 16 vCPUs (Intel Xeon).", "Our DFT code, r²SCAN single point, 2 runs (14 atoms): 11 s (24 k-points) and 13 s (72 k-points) on 4 vCPUs (AMD EPYC).", "Our DFT code, r²SCAN single point with band energies (14 atoms, 24 k-points, bands at 34 k-points): 9 s on 16 vCPUs (AMD EPYC).", "Our DFT code, r²SCAN single point with band energies, 2 runs (14 atoms): 11 s (54 k-points, bands at 4 k-points) and 12 s (24 k-points, bands at 11 k-points) on 4 vCPUs (AMD EPYC).", "Our DFT code, HSE06 single point with band energies (14 atoms, 36 k-points, bands at 1 k-point): 1.8 min on 16 vCPUs (Intel Xeon).", "Our DFT code, r²SCAN DFPT Γ-point phonons, permittivity and Born charges with their ground state (14 atoms, 36 k-points, further k-points of its own for the field's response): 14 min on 4 vCPUs (AMD EPYC 7R32).", "pydefect, finite-size charge corrections, 8 runs: 2 to 4 s each on 4 vCPUs, summing to 22 s.", "Its runs, timed or not, include those on the perfect crystal, and the semilocal search for the defect's structures."]}}